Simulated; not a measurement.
{"material": "amorphous Sr₀.₉Nb₀.₁O₁.₁₅ on GaP", "family": "amorphous insulators on silicon, germanium and other cubic channels", "design": {"channel": "GaP", "host": "Sr", "guest": "Nb", "share": 0.1, "nitrogen": 0}, "what": "one periodic stack of amorphous Sr₀.₉Nb₀.₁O₁.₁₅ and GaP(001), with two interfaces", "formula": "Ga48Nb6Sr49O76P40", "method": "A stack is periodic, with two abrupt interfaces on GaP(001), and has no native oxide, interlayer, hydrogen or fixed charge. Both of the channel's faces end in Ga. The insulator has just enough extra anions to take the electrons of the faces' cut bonds. The insulator was melted and quenched between the faces by the learned potential PET-MAD, with every mass set to 25 u, under restraints that keep the channel whole, its back bonds free of anions, the anions apart and the film unpolarised. Then r²SCAN relaxed it for up to about eight steps at one k-point, with the channel's inner planes held, and lined up the two sides by the potentials at their atoms. The insulator's edges are medians over 6 cells of the glass alone, which PET-MAD quenched and r²SCAN relaxed. They are from PBE0 with 1/ε∞ of exact exchange, in one snapshot of PET-MAD's zero-point and 300 K vibrations. The channel's edges are HSE06's at r²SCAN's lattice, with the valence edge raised as spin–orbit coupling raises r²SCAN's. The code is our DFT code, but for the channel's lattice and spin–orbit shift and the glass's ε∞, which are VASP's.", "check_against_measurements": {"summary": "This method failed its check, against internal photoemission from one group on 12 channels and photoemission from seven groups on silicon. Between channels, a change in the insulator's conduction edge over the channel's valence edge was 0.68 eV off (root mean square), where 0.5 was allowed and predicting no change gives 0.70. A change of insulator was 0.69 eV off for electrons, against 0.64, and 0.87 for holes, against 0.92. Without silica, both were about twice as far off as predicting no change. Against internal photoemission, the conduction edges of insulators other than silica lay 0.5 eV too low on silicon, on average, and 0.5 eV too high on germanium. Barriers for holes were 0.7 eV too high on average, and Al₂O₃'s and HfO₂'s on silicon 0.9 to 2.3 eV too high. Nine of the alloy channels weren't compared, SiGe among them. The channel's gap, which the barrier for electrons subtracts, is unchecked, as are the density, the permittivity and the bonds.", "properties": {}}, "caveats": ["The potential feels no long-range field, and it sets where the ions near the interface end up, and so the interface's dipole. Melting eight pairs again in r²SCAN moved their mean barriers by up to 0.7 eV, and the standard errors leave that out.", "A stack has a gap if r²SCAN gives it over 0.3 eV at its one k-point. The others are averaged in, and the mean is unsound if they are the majority.", "By our own rule, a cell is partly crystallised if its cations' strongest Bragg peak is over half a perfect crystal's. Glassy ones have 0.15 to 0.4 of it, and some lie between.", "The hybrid's gaps of these glasses can miss those of real films by about 2 eV either way. Silica's is 9.9 eV against a measured 8.9 (Afanas'ev and Stesmans, 2000)."], "this_stack": {"electron_barrier_ev": 0.57, "hole_barrier_ev": 1.597, "r2scan_gap_at_one_k_point_ev": 2.072}, "mean_of_all_stacks": {"electron_barrier_ev": 0.471, "hole_barrier_ev": 1.696, "percent_with_a_gap": 100.0}, "partly_crystallised": false, "strongest_bragg_peak_of_the_cations": 0.27, "mean_atom_of_the_channel_faces": {"bonds_to_insulator_anions": 1.875, "bonds_to_insulator_cations": 0.0, "bonds_along_the_face": 0.0, "share_with_under_four_bonds": 0.125}, "largest_force_left_ev_angstrom": 0.299, "quench_ps": 13.8, "structure_from_learned_potential": {"lattice_angstrom": [[10.9, 0.0, 0.0], [0.0, 10.9, 0.0], [0.0, 0.0, 36.641]], "sites_fractional": [["Ga", 0.0062, 0.0029, 0.3671], ["Ga", 0.2093, 0.2373, 0.3768], ["Ga", 0.9898, 0.4934, 0.3686], ["Ga", 0.2077, 0.71, 0.3712], ["Ga", 0.5475, 0.0507, 0.3832], ["Ga", 0.7728, 0.2647, 0.3708], ["Ga", 0.497, 0.4987, 0.3668], ["Ga", 0.7918, 0.783, 0.3765], ["P", 0.1195, 0.3697, 0.3338], ["P", 0.38, 0.1325, 0.3432], ["P", 0.1278, 0.8681, 0.3338], ["P", 0.3658, 0.6205, 0.3338], ["P", 0.6302, 0.3761, 0.3345], ["P", 0.8771, 0.1279, 0.3328], ["P", 0.6299, 0.8854, 0.3423], ["P", 0.8721, 0.6331, 0.3349], ["Ga", 0.9998, 0.2498, 0.2958], ["Ga", 0.2588, 0.0023, 0.3003], ["Ga", 0.9994, 0.7496, 0.2965], ["Ga", 0.2461, 0.4932, 0.2964], ["Ga", 0.4963, 0.2478, 0.2991], ["Ga", 0.7475, 0.9992, 0.2984], ["Ga", 0.5027, 0.7552, 0.2997], ["Ga", 0.7515, 0.506, 0.2972], ["P", 0.125, 0.125, 0.2603], ["P", 0.375, 0.375, 0.2603], ["P", 0.125, 0.625, 0.2603], ["P", 0.375, 0.875, 0.2603], ["P", 0.625, 0.125, 0.2603], ["P", 0.875, 0.375, 0.2603], ["P", 0.625, 0.625, 0.2603], ["P", 0.875, 0.875, 0.2603], ["Ga", 0.0, 0.0, 0.2231], ["Ga", 0.25, 0.25, 0.2231], ["Ga", 0.0, 0.5, 0.2231], ["Ga", 0.25, 0.75, 0.2231], ["Ga", 0.5, 0.0, 0.2231], ["Ga", 0.75, 0.25, 0.2231], ["Ga", 0.5, 0.5, 0.2231], ["Ga", 0.75, 0.75, 0.2231], ["P", 0.125, 0.375, 0.1859], ["P", 0.375, 0.125, 0.1859], ["P", 0.125, 0.875, 0.1859], ["P", 0.375, 0.625, 0.1859], ["P", 0.625, 0.375, 0.1859], ["P", 0.875, 0.125, 0.1859], ["P", 0.625, 0.875, 0.1859], ["P", 0.875, 0.625, 0.1859], ["Ga", 0.0, 0.25, 0.1487], ["Ga", 0.25, 0.0, 0.1487], ["Ga", 0.0, 0.75, 0.1487], ["Ga", 0.25, 0.5, 0.1487], ["Ga", 0.5, 0.25, 0.1487], ["Ga", 0.75, 0.0, 0.1487], ["Ga", 0.5, 0.75, 0.1487], ["Ga", 0.75, 0.5, 0.1487], ["P", 0.125, 0.125, 0.1116], ["P", 0.375, 0.375, 0.1116], ["P", 0.125, 0.625, 0.1116], ["P", 0.375, 0.875, 0.1116], ["P", 0.625, 0.125, 0.1116], ["P", 0.875, 0.375, 0.1116], ["P", 0.625, 0.625, 0.1116], ["P", 0.875, 0.875, 0.1116], ["Ga", 0.9952, 0.0018, 0.0727], ["Ga", 0.247, 0.2551, 0.0757], ["Ga", 0.0068, 0.4984, 0.0757], ["Ga", 0.2553, 0.7481, 0.0706], ["Ga", 0.5005, 0.9922, 0.0731], ["Ga", 0.7501, 0.248, 0.075], ["Ga", 0.5026, 0.4979, 0.0731], ["Ga", 0.7468, 0.7545, 0.0741], ["P", 0.137, 0.3877, 0.0366], ["P", 0.3672, 0.1253, 0.0408], ["P", 0.1239, 0.8823, 0.0313], ["P", 0.3894, 0.617, 0.0301], ["P", 0.6302, 0.3699, 0.0372], ["P", 0.8644, 0.1253, 0.035], ["P", 0.6236, 0.8678, 0.0327], ["P", 0.8753, 0.619, 0.0406], ["Ga", 0.9904, 0.2727, 0.007], ["Ga", 0.218, 0.062, 0.9994], ["Ga", 0.9901, 0.7406, 0.0036], ["Ga", 0.2946, 0.4676, 0.9924], ["Ga", 0.5012, 0.2386, 0.0041], ["Ga", 0.7148, 0.0212, 0.9949], ["Ga", 0.5509, 0.6993, 0.9919], ["Ga", 0.7692, 0.4824, 0.0013], ["O", 0.0795, 0.5593, 0.484], ["O", 0.5452, 0.6842, 0.6411], ["O", 0.8283, 0.8504, 0.5775], ["O", 0.0446, 0.289, 0.8983], ["Sr", 0.4305, 0.9027, 0.8425], ["O", 0.2921, 0.1162, 0.4805], ["O", 0.233, 0.5377, 0.7634], ["O", 0.6518, 0.871, 0.7007], ["O", 0.3387, 0.0931, 0.6817], ["O", 0.6435, 0.8504, 0.866], ["O", 0.9872, 0.7177, 0.9555], ["Sr", 0.5167, 0.4576, 0.6191], ["Sr", 0.0472, 0.35, 0.7591], ["O", 0.2856, 0.0333, 0.9549], ["Sr", 0.1492, 0.9326, 0.6878], ["O", 0.6891, 0.058, 0.5319], ["Nb", 0.0181, 0.2388, 0.5874], ["Sr", 0.4185, 0.2608, 0.4514], ["O", 0.4361, 0.4135, 0.7383], ["Sr", 0.2584, 0.2545, 0.9306], ["Sr", 0.6552, 0.1627, 0.6001], ["Sr", 0.1465, 0.8744, 0.9353], ["Sr", 0.4374, 0.9553, 0.5045], ["O", 0.4764, 0.903, 0.7729], ["Sr", 0.5053, 0.2474, 0.6926], ["O", 0.5869, 0.1218, 0.9777], ["O", 0.018, 0.9793, 0.8877], ["O", 0.3858, 0.5719, 0.5726], ["O", 0.2985, 0.7592, 0.4093], ["O", 0.141, 0.4439, 0.7017], ["O", 0.5427, 0.9782, 0.6176], ["O", 0.2913, 0.9271, 0.5514], ["Sr", 0.8954, 0.7548, 0.7232], ["O", 0.0722, 0.3153, 0.5388], ["O", 0.8758, 0.3852, 0.3939], ["O", 0.8447, 0.2931, 0.727], ["O", 0.9169, 0.7682, 0.8269], ["Sr", 0.6349, 0.6835, 0.8232], ["Sr", 0.1373, 0.1567, 0.8461], ["Sr", 0.7329, 0.2074, 0.7744], ["Sr", 0.0836, 0.3256, 0.4671], ["Sr", 0.1332, 0.8341, 0.8498], ["O", 0.5882, 0.0919, 0.7372], ["O", 0.8659, 0.3279, 0.5779], ["Nb", 0.634, 0.9197, 0.7499], ["O", 0.7823, 0.9795, 0.7726], ["O", 0.0725, 0.1234, 0.7186], ["O", 0.7972, 0.6178, 0.6826], ["O", 0.5103, 0.5169, 0.4149], ["Sr", 0.5934, 0.6278, 0.7055], ["Sr", 0.287, 0.7535, 0.7683], ["O", 0.6714, 0.1645, 0.4005], ["O", 0.354, 0.6668, 0.7083], ["O", 0.2456, 0.329, 0.4171], ["O", 0.9059, 0.9007, 0.3964], ["Sr", 0.3543, 0.1123, 0.7667], ["Sr", 0.8442, 0.4077, 0.6696], ["Sr", 0.1094, 0.0483, 0.5127], ["Sr", 0.3638, 0.433, 0.8042], ["Sr", 0.5133, 0.7619, 0.4249], ["Nb", 0.5246, 0.2347, 0.8605], ["Sr", 0.2352, 0.6145, 0.6242], ["O", 0.8914, 0.3825, 0.9783], ["O", 0.36, 0.4305, 0.6671], ["O", 0.0869, 0.6591, 0.5764], ["Nb", 0.9422, 0.6093, 0.8437], ["O", 0.0927, 0.1658, 0.9785], ["O", 0.7437, 0.4698, 0.4979], ["O", 0.6566, 0.3091, 0.651], ["O", 0.2298, 0.9743, 0.8098], ["Nb", 0.7428, 0.8937, 0.5357], ["O", 0.0964, 0.829, 0.743], ["O", 0.5138, 0.2248, 0.8101], ["O", 0.4176, 0.1208, 0.8821], ["O", 0.8278, 0.8637, 0.4928], ["O", 0.2553, 0.8362, 0.634], ["Sr", 0.5267, 0.5743, 0.515], ["Sr", 0.8783, 0.1103, 0.6872], ["Sr", 0.7465, 0.7564, 0.9264], ["O", 0.6842, 0.6007, 0.9755], ["O", 0.5152, 0.7546, 0.9462], ["Sr", 0.4838, 0.97, 0.9332], ["O", 0.0924, 0.6035, 0.3945], ["Sr", 0.446, 0.8934, 0.6706], ["O", 0.1205, 0.8676, 0.4765], ["Sr", 0.304, 0.3641, 0.5497], ["O", 0.4614, 0.3882, 0.8711], ["O", 0.6913, 0.2008, 0.8707], ["Sr", 0.0478, 0.8657, 0.6003], ["O", 0.4947, 0.9906, 0.4274], ["O", 0.2369, 0.5006, 0.9464], ["O", 0.2211, 0.2642, 0.7956], ["O", 0.745, 0.7092, 0.419], ["O", 0.9305, 0.1715, 0.4765], ["O", 0.7769, 0.9628, 0.952], ["Sr", 0.9286, 0.121, 0.9319], ["Sr", 0.2163, 0.7242, 0.5217], ["Sr", 0.7295, 0.4962, 0.4347], ["O", 0.9263, 0.4819, 0.8103], ["Sr", 0.3447, 0.0827, 0.6013], ["O", 0.8292, 0.5711, 0.8802], ["Sr", 0.9593, 0.5228, 0.5404], ["O", 0.3908, 0.3331, 0.978], ["O", 0.0903, 0.6118, 0.8681], ["Sr", 0.4508, 0.7899, 0.5886], ["Sr", 0.2794, 0.5572, 0.4446], ["O", 0.1132, 0.1036, 0.3932], ["O", 0.0028, 0.077, 0.5732], ["Sr", 0.8732, 0.3239, 0.8577], ["O", 0.9401, 0.8966, 0.6653], ["Nb", 0.3022, 0.5025, 0.7156], ["Sr", 0.0303, 0.0141, 0.7722], ["Sr", 0.8119, 0.0314, 0.4453], ["Sr", 0.3808, 0.6286, 0.8995], ["O", 0.4178, 0.6677, 0.8293], ["Sr", 0.7939, 0.2649, 0.5183], ["O", 0.5997, 0.8015, 0.536], ["O", 0.3809, 0.4253, 0.4906], ["Sr", 0.9772, 0.7323, 0.4516], ["O", 0.1887, 0.2555, 0.602], ["O", 0.9753, 0.2364, 0.6398], ["O", 0.4123, 0.7306, 0.4824], ["O", 0.2995, 0.8301, 0.8928], ["O", 0.4734, 0.2613, 0.5818], ["O", 0.9284, 0.1651, 0.8171], ["Sr", 0.1806, 0.2542, 0.6696], ["Sr", 0.8169, 0.976, 0.8457], ["Sr", 0.2458, 0.9641, 0.4308], ["Sr", 0.0242, 0.5021, 0.9311], ["Sr", 0.744, 0.7941, 0.6399], ["O", 0.6766, 0.745, 0.7621]]}, "structure_after_r2scan": {"lattice_angstrom": [[10.9, 0.0, 0.0], [0.0, 10.9, 0.0], [0.0, 0.0, 36.641]], "sites_fractional": [["Ga", 0.0059, 0.0033, 0.3678], ["Ga", 0.2151, 0.2338, 0.3757], ["Ga", 0.9888, 0.4909, 0.3686], ["Ga", 0.2078, 0.7081, 0.3713], ["Ga", 0.545, 0.0484, 0.3828], ["Ga", 0.77, 0.2624, 0.3713], ["Ga", 0.4969, 0.4982, 0.3668], ["Ga", 0.7915, 0.7828, 0.3764], ["P", 0.1203, 0.3683, 0.3338], ["P", 0.3809, 0.13, 0.3419], ["P", 0.1272, 0.8678, 0.334], ["P", 0.3654, 0.6198, 0.3335], ["P", 0.6293, 0.3749, 0.3343], ["P", 0.8771, 0.128, 0.3331], ["P", 0.6307, 0.8857, 0.3419], ["P", 0.8722, 0.6323, 0.3348], ["Ga", 0.9997, 0.2494, 0.2959], ["Ga", 0.258, 0.001, 0.3002], ["Ga", 0.9995, 0.7495, 0.2967], ["Ga", 0.2458, 0.4928, 0.2964], ["Ga", 0.4962, 0.2475, 0.2988], ["Ga", 0.748, 0.9994, 0.2985], ["Ga", 0.5027, 0.7551, 0.3], ["Ga", 0.751, 0.5055, 0.2973], ["P", 0.125, 0.125, 0.2603], ["P", 0.375, 0.375, 0.2603], ["P", 0.125, 0.625, 0.2603], ["P", 0.375, 0.875, 0.2603], ["P", 0.625, 0.125, 0.2603], ["P", 0.875, 0.375, 0.2603], ["P", 0.625, 0.625, 0.2603], ["P", 0.875, 0.875, 0.2603], ["Ga", 0.0, 0.0, 0.2231], ["Ga", 0.25, 0.25, 0.2231], ["Ga", 0.0, 0.5, 0.2231], ["Ga", 0.25, 0.75, 0.2231], ["Ga", 0.5, 0.0, 0.2231], ["Ga", 0.75, 0.25, 0.2231], ["Ga", 0.5, 0.5, 0.2231], ["Ga", 0.75, 0.75, 0.2231], ["P", 0.125, 0.375, 0.1859], ["P", 0.375, 0.125, 0.1859], ["P", 0.125, 0.875, 0.1859], ["P", 0.375, 0.625, 0.1859], ["P", 0.625, 0.375, 0.1859], ["P", 0.875, 0.125, 0.1859], ["P", 0.625, 0.875, 0.1859], ["P", 0.875, 0.625, 0.1859], ["Ga", 0.0, 0.25, 0.1487], ["Ga", 0.25, 0.0, 0.1487], ["Ga", 0.0, 0.75, 0.1487], ["Ga", 0.25, 0.5, 0.1487], ["Ga", 0.5, 0.25, 0.1487], ["Ga", 0.75, 0.0, 0.1487], ["Ga", 0.5, 0.75, 0.1487], ["Ga", 0.75, 0.5, 0.1487], ["P", 0.125, 0.125, 0.1116], ["P", 0.375, 0.375, 0.1116], ["P", 0.125, 0.625, 0.1116], ["P", 0.375, 0.875, 0.1116], ["P", 0.625, 0.125, 0.1116], ["P", 0.875, 0.375, 0.1116], ["P", 0.625, 0.625, 0.1116], ["P", 0.875, 0.875, 0.1116], ["Ga", 0.9957, 0.001, 0.0726], ["Ga", 0.2475, 0.2542, 0.0759], ["Ga", 0.0064, 0.4991, 0.0759], ["Ga", 0.2542, 0.7489, 0.0706], ["Ga", 0.5004, 0.9917, 0.0733], ["Ga", 0.75, 0.2476, 0.075], ["Ga", 0.5016, 0.4986, 0.0733], ["Ga", 0.7471, 0.7538, 0.0743], ["P", 0.1369, 0.3874, 0.0375], ["P", 0.3675, 0.1245, 0.0411], ["P", 0.1242, 0.883, 0.0315], ["P", 0.3861, 0.6172, 0.031], ["P", 0.6288, 0.37, 0.0379], ["P", 0.8642, 0.1244, 0.0352], ["P", 0.6229, 0.8667, 0.0332], ["P", 0.8746, 0.6185, 0.0409], ["Ga", 0.9906, 0.2736, 0.0075], ["Ga", 0.219, 0.0641, 0.9989], ["Ga", 0.9885, 0.7414, 0.0036], ["Ga", 0.291, 0.4665, 0.993], ["Ga", 0.5001, 0.2393, 0.0044], ["Ga", 0.714, 0.0198, 0.9953], ["Ga", 0.5472, 0.6982, 0.9928], ["Ga", 0.7681, 0.482, 0.0019], ["O", 0.0838, 0.5486, 0.482], ["O", 0.5431, 0.6791, 0.6383], ["O", 0.8257, 0.8877, 0.5771], ["O", 0.0319, 0.2852, 0.8995], ["Sr", 0.421, 0.905, 0.8457], ["O", 0.2791, 0.1162, 0.4809], ["O", 0.2182, 0.5352, 0.7651], ["O", 0.6253, 0.8672, 0.6966], ["O", 0.322, 0.0849, 0.6685], ["O", 0.6336, 0.8487, 0.87], ["O", 0.9843, 0.7175, 0.9558], ["Sr", 0.5014, 0.4528, 0.6197], ["Sr", 0.0388, 0.3551, 0.7596], ["O", 0.2867, 0.0357, 0.9546], ["Sr", 0.1455, 0.9319, 0.6861], ["O", 0.6731, 0.043, 0.5199], ["Nb", 0.0154, 0.2405, 0.5894], ["Sr", 0.4237, 0.2476, 0.452], ["O", 0.3836, 0.3576, 0.7421], ["Sr", 0.2611, 0.2614, 0.9295], ["Sr", 0.6407, 0.1605, 0.5998], ["Sr", 0.1441, 0.8754, 0.9365], ["Sr", 0.4361, 0.947, 0.5049], ["O", 0.5135, 0.8855, 0.7827], ["Sr", 0.4852, 0.2296, 0.6903], ["O", 0.5866, 0.1215, 0.979], ["O", 0.0119, 0.9758, 0.8899], ["O", 0.3716, 0.5607, 0.5702], ["O", 0.2958, 0.7557, 0.4099], ["O", 0.1327, 0.4475, 0.7017], ["O", 0.5264, 0.9695, 0.6128], ["O", 0.2876, 0.9115, 0.5499], ["Sr", 0.9044, 0.7475, 0.7198], ["O", 0.0529, 0.298, 0.5364], ["O", 0.8727, 0.3847, 0.3933], ["O", 0.8386, 0.2924, 0.7282], ["O", 0.902, 0.7663, 0.8305], ["Sr", 0.6181, 0.7095, 0.8165], ["Sr", 0.1177, 0.1478, 0.8496], ["Sr", 0.7242, 0.1992, 0.7735], ["Sr", 0.0932, 0.294, 0.4656], ["Sr", 0.1266, 0.826, 0.8501], ["O", 0.5642, 0.0831, 0.7387], ["O", 0.8474, 0.283, 0.5778], ["Nb", 0.6378, 0.9162, 0.7457], ["O", 0.7957, 0.9872, 0.7545], ["O", 0.0783, 0.1252, 0.7198], ["O", 0.7998, 0.6176, 0.6771], ["O", 0.5138, 0.521, 0.4144], ["Sr", 0.597, 0.6307, 0.7011], ["Sr", 0.2876, 0.7465, 0.7694], ["O", 0.6679, 0.1617, 0.4005], ["O", 0.3734, 0.6439, 0.716], ["O", 0.2566, 0.3226, 0.4158], ["O", 0.906, 0.899, 0.3961], ["Sr", 0.3457, 0.1366, 0.7728], ["Sr", 0.8319, 0.4, 0.6695], ["Sr", 0.106, 0.0327, 0.5151], ["Sr", 0.335, 0.4367, 0.8106], ["Sr", 0.5103, 0.7591, 0.4252], ["Nb", 0.5119, 0.2395, 0.8652], ["Sr", 0.2054, 0.5797, 0.6202], ["O", 0.8901, 0.3821, 0.9792], ["O", 0.3582, 0.424, 0.6703], ["O", 0.0702, 0.6523, 0.5727], ["Nb", 0.9308, 0.6039, 0.8446], ["O", 0.0925, 0.1671, 0.9792], ["O", 0.7464, 0.4592, 0.4979], ["O", 0.6409, 0.3054, 0.6508], ["O", 0.2263, 0.9733, 0.8121], ["Nb", 0.7373, 0.888, 0.534], ["O", 0.1021, 0.831, 0.7425], ["O", 0.5086, 0.2395, 0.8146], ["O", 0.4151, 0.1115, 0.8827], ["O", 0.8314, 0.8439, 0.4942], ["O", 0.2414, 0.8057, 0.6339], ["Sr", 0.5262, 0.5645, 0.515], ["Sr", 0.8787, 0.1024, 0.6909], ["Sr", 0.739, 0.7488, 0.9266], ["O", 0.6793, 0.599, 0.9767], ["O", 0.5095, 0.752, 0.9473], ["Sr", 0.4894, 0.9696, 0.9345], ["O", 0.0918, 0.6013, 0.3936], ["Sr", 0.4313, 0.8802, 0.6655], ["O", 0.1233, 0.8576, 0.4764], ["Sr", 0.2942, 0.3588, 0.5472], ["O", 0.4254, 0.379, 0.8792], ["O", 0.6749, 0.2175, 0.8791], ["Sr", 0.0468, 0.8555, 0.6012], ["O", 0.4887, 0.9912, 0.4269], ["O", 0.231, 0.4985, 0.9474], ["O", 0.1958, 0.2652, 0.8017], ["O", 0.7436, 0.712, 0.419], ["O", 0.9331, 0.1466, 0.4747], ["O", 0.7707, 0.9609, 0.9518], ["Sr", 0.9242, 0.1237, 0.9347], ["Sr", 0.2147, 0.7128, 0.5209], ["Sr", 0.7306, 0.4971, 0.4348], ["O", 0.9068, 0.478, 0.8111], ["Sr", 0.3277, 0.0745, 0.5994], ["O", 0.8327, 0.5605, 0.884], ["Sr", 0.9558, 0.513, 0.5345], ["O", 0.3892, 0.3341, 0.9789], ["O", 0.0848, 0.6023, 0.8651], ["Sr", 0.4367, 0.774, 0.587], ["Sr", 0.2798, 0.5462, 0.4438], ["O", 0.1159, 0.1037, 0.3928], ["O", 0.0705, 0.0792, 0.5821], ["Sr", 0.8587, 0.3203, 0.8588], ["O", 0.9357, 0.8929, 0.6658], ["Nb", 0.2944, 0.4871, 0.7184], ["Sr", 0.0296, 0.0116, 0.7722], ["Sr", 0.7988, 0.0135, 0.4467], ["Sr", 0.378, 0.6244, 0.9007], ["O", 0.4066, 0.6606, 0.8296], ["Sr", 0.7995, 0.2498, 0.5155], ["O", 0.6042, 0.784, 0.5386], ["O", 0.3836, 0.4168, 0.4891], ["Sr", 0.9828, 0.7256, 0.4503], ["O", 0.1574, 0.3323, 0.6041], ["O", 0.9676, 0.2293, 0.6411], ["O", 0.4153, 0.7253, 0.4829], ["O", 0.2879, 0.822, 0.8933], ["O", 0.453, 0.2552, 0.5823], ["O", 0.9032, 0.1469, 0.8207], ["Sr", 0.1714, 0.2566, 0.6696], ["Sr", 0.8143, 0.9689, 0.8542], ["Sr", 0.2417, 0.9606, 0.4314], ["Sr", 0.0179, 0.5004, 0.9304], ["Sr", 0.7378, 0.798, 0.6374], ["O", 0.6973, 0.7463, 0.7558]]}, "definitions": "The barrier for holes is the channel's valence edge less the insulator's, and that for electrons is the insulator's conduction edge less the channel's. By our own rule, the glass's valence edge passes over one filled level for every 20 anions, which in oxides usually puts it 0.2 to 0.7 eV under the highest, and with nitrogen can put it further. Its conduction edge passes over up to as many empty levels that are spread over fewer than ten atoms.", "run_times": ["r²SCAN and HSE06 on the channel's crystal in our DFT code (8 atoms): 15 s on 16 vCPUs (AMD EPYC).", "melt, quench and vibrations of the glass with PET-MAD, 6 runs (94 atoms): 1,739 to 2,631 s each on 4 vCPUs (AMD EPYC).", "r²SCAN relaxation of the glass in our DFT code, 6 runs (94 atoms): 145 to 549 s each on 16 vCPUs (AMD EPYC, Intel Xeon).", "levels of the glass in our DFT code, once with HSE06 and twice with dielectric-dependent PBE0, 6 runs (94 atoms): 224 to 423 s each on 16 vCPUs (AMD EPYC, Intel Xeon).", "melt and quench of the insulator on the channel with PET-MAD, 10 runs (219 atoms): 458 to 4,685 s each on 16 vCPUs (AMD EPYC, Intel Xeon).", "r²SCAN relaxation of the stack in our DFT code, 10 runs (219 atoms): 253 to 476 s each on 16 vCPUs (AMD EPYC, Intel Xeon)."]}